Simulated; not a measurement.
{"formula": "CaCr2(P2O7)2", "space_group": "P1", "property": "band gap and magnetic moments under pressure", "method": {"name": "r²SCAN+U (U = 1 eV on Cr), from cells of slightly less and more volume with the shape and atoms relaxed, at 0 K", "program": "dft", "known_error": "In our tests of r²SCAN on nine mostly stiff crystals without moments, the gap's dE/d ln V was on average 1.0 eV from the measured one and its dE/dP 7 meV per GPa, though a soft crystal's error per GPa can be many times that, and those tests say nothing of a magnet's slopes."}, "notes": ["The remaining notes are on the crystal's structure and ground state.", "In our tests on oxides, the gap in r²SCAN with a U missed measured ones by 0.5 eV on average, and was about as often too wide as too narrow.", "r²SCAN+U can choose the wrong magnetic order, or give one to a crystal that really has none."], "caution": "The crystal's structure or ground state is in some doubt; see the notes after the results.", "values": {"gap_slope_with_pressure_meV_per_GPa": 42.1, "gap_slope_with_log_volume_eV": -3.61, "least_direct_gap_slope_with_log_volume_eV": -3.59, "log_moment_slope_with_log_volume": 0.06, "hydrostatic_bulk_modulus_GPa": 85.8}, "structure": {"cell": {"a": 6.924, "b": 6.311, "c": 6.276, "alpha": 82.14, "beta": 86.53, "gamma": 65.06}, "sites": [["Ca", "1a", 0.1058, -0.0685, 0.0736], ["Cr", "1a", 0.4111, 0.2113, 0.2358], ["Cr", "1a", 0.9873, 0.3667, 0.5239], ["P", "1a", 0.4342, 0.0797, 0.7537], ["P", "1a", 0.5484, 0.6293, 0.2782], ["P", "1a", 0.8425, 0.9439, 0.4922], ["P", "1a", 0.9493, 0.4965, 1.0077], ["O", "1a", -0.0252, 0.6882, 0.4615], ["O", "1a", 0.0169, 0.6866, 0.9353], ["O", "1a", 0.0776, 0.3265, 0.2088], ["O", "1a", 0.3139, 0.2405, 0.5475], ["O", "1a", 0.3566, 0.8961, 0.8263], ["O", "1a", 0.4139, 0.893, 0.2785], ["O", "1a", 0.3924, 0.5334, 0.2212], ["O", "1a", 0.4377, 0.2273, 0.9243], ["O", "1a", 0.6754, 0.9542, 0.6757], ["O", "1a", 0.68, 0.5034, 0.477], ["O", "1a", 0.7095, 0.6041, 0.0812], ["O", "1a", 0.7202, 0.0776, 0.2824], ["O", "1a", 0.9636, 0.3343, 0.842], ["O", "1a", 0.9883, 0.0525, 0.5456]], "relaxed_in": "r²SCAN+U (U = 1 eV on Cr)", "starting_structure": "a calculated one from the Materials Project"}, "ground_state": {"method": "r²SCAN+U", "program": "dft", "energy_above_hull_meV_per_atom": 19, "band_gap_eV": 2.88, "magnetic_order": "antiferromagnetic"}, "notes_on_the_results": {"notes": ["With 2% less and more volume (steps of 0.02 in ln V), and the shape and atoms relaxed, in the same magnetic order, the pressure changes by +1.80 and −1.63 GPa, which is a bulk modulus of 85.8 GPa. Each 1% of volume changes a by 0.45%, b by 0.28% and c by 0.30%, and the angles too.", "The r²SCAN+U gap changes by +70 meV when squeezed and by −74 meV when stretched, so dE/d ln V is −3.61 eV and dE/dP is 42.1 meV per GPa.", "The least direct gap changes by +70 meV when squeezed and by −74 meV when stretched, so its dE/d ln V is −3.59 eV and its dE/dP is 41.9 meV per GPa.", "The integral of the spin density's size, which is 0.30 μB per atom, changes by −0.11% when squeezed and by +0.12% when stretched, so d ln m/d ln V is 0.06.", "The remaining notes are on the crystal's structure and ground state.", "The crystal's relaxation moved far from the starting structure."]}, "run_times": {"this_property": ["r²SCAN+U relaxation in a fixed cell, 9 runs (42 atoms, 90 k-points, spin-polarised): from 4.6 min (6 steps) to 11 min (7 steps) on 16 vCPUs (Intel Xeon), summing to 58 min.", "r²SCAN+U single point with band energies, 3 runs (42 atoms, 90 k-points, spin-polarised): from 3.2 min to 4.2 min (both of those: bands at 62 k-points) on 16 vCPUs (Intel Xeon), summing to 11 min.", "Together these used 18 vCPU-hours."]}}